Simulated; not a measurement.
{"formula": "ZnV2O6", "space_group": "P-31m", "property": "electric field gradients and quadrupole couplings", "method": {"name": "r²SCAN", "program": "dft", "known_error": "In our tests on 74 crystals, 83 quadrupole couplings of various elements lay typically 10% from the measured ones, and within 25% four times in five, though small ones can be far off."}, "notes": ["The gradients are for atoms at rest. Vzz is the tensor's principal value of largest size. A coupling is the size of eQVzz/h, for the isotope's tabulated quadrupole moment Q (Stone, IAEA, INDC(NDS)-0833, 2021).", "The remaining notes are on the crystal's structure and ground state.", "The gap in r²SCAN is typically 20 to 30% too narrow, by our tests."], "caution": "The crystal's structure or ground state is in some doubt; see the notes after the results.", "values": {"sites": {"Zn": {"Vzz_1e21_V_per_m2": -0.145, "asymmetry": 0.0, "isotope": "67Zn", "quadrupole_coupling_size_MHz": 0.429, "highest_NQR_line_MHz": 0.129}, "V": {"Vzz_1e21_V_per_m2": 0.39, "asymmetry": 0.0, "Vzz_axis": "along c", "isotope": "51V", "quadrupole_coupling_size_MHz": 0.495, "highest_NQR_line_MHz": 0.106}, "O": {"Vzz_1e21_V_per_m2": 3.07, "asymmetry": 0.27, "isotope": "17O", "quadrupole_coupling_size_MHz": 1.9, "highest_NQR_line_MHz": 0.563}}}, "structure": {"cell": {"a": 4.834, "c": 4.436}, "sites": [["Zn", "1a", 0, 0, 0], ["V", "2d", "1/3", "2/3", 0.5], ["O", "6k", 0.3564, 0, 0.2703]], "relaxed_in": "r²SCAN", "starting_structure": "a calculated one from the Open Quantum Materials Database"}, "ground_state": {"method": "r²SCAN", "program": "dft", "energy_above_hull_meV_per_atom": 99, "magnetic_order": "none"}, "notes_on_the_results": {"notes": ["By Löwdin's projections, V's d orbitals hold 3.15 electrons, and dxy + dx²−y² − (dxz + dyz)/2 − dz² is +0.03, with z along the axis of Vzz. These counts move charge from anions to cations, so they compare only between sites with like neighbours, and to about 0.03 electron. A positive imbalance makes Vzz more positive, but uneven p orbitals, which aren't counted, often outweigh it.", "The remaining notes are on the crystal's structure and ground state.", "Another structure of this formula, one from the Materials Project in space group C2/m, lies 93 meV per atom below the crystal."]}, "run_times": {"this_property": ["r²SCAN single point with electric field gradients (9 atoms, 576 k-points): 8 s on 4 vCPUs (AMD EPYC).", "r²SCAN single point (9 atoms, 576 k-points): 10 s on 4 vCPUs (AMD EPYC).", "Together these used 72 vCPU-seconds."]}}